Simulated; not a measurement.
{"formula": "CrRuIr6", "space_group": "P4/mmm", "property": "electric field gradients and quadrupole couplings", "method": {"name": "r²SCAN", "program": "dft", "known_error": "These runs use the DFT code's usual PAW data, as the ground state did."}, "notes": ["The gradients are for atoms at rest. Vzz is the tensor's principal value of largest size. A coupling is the size of eQVzz/h, for the isotope's tabulated quadrupole moment Q (Stone, IAEA, INDC(NDS)-0833, 2021). A site's number counts its element's sites in the structure's order.", "Spin–orbit coupling is left out, which can move the gradients at and beside Ir. In our tests it moved some heavy elements' by next to nothing, and Bi's in Bi₂Se₃ by over half.", "The gradients are those of the magnetic state, whose order, uneven filling of the orbitals or slight distortion can give a site a gradient or an asymmetry that the structure's symmetry forbids. Where it makes a site's atoms differ, the largest is given. An NQR line leaves out the hyperfine field of that order, which would split it.", "The remaining notes are on the crystal's structure and ground state.", "r²SCAN puts the magnetic metals Cr, Fe and Co too low in energy beside many of their compounds, so one that has been made can seem unstable, most of all where that element is among its competing phases.", "r²SCAN can give a metal moments that are too large, or that the real one lacks, and can choose the wrong order."], "caution": "Some of these results are doubtful; see the notes after them.", "structure": {"cell": {"a": 5.398, "c": 3.827}, "sites": [["Cr", "1a", 0, 0, 0], ["Ru", "1c", 0.5, 0.5, 0], ["Ir", "2f", 0, 0.5, 0], ["Ir", "4k", 0.2499, 0.2499, 0.5]], "relaxed_in": "r²SCAN", "starting_structure": "a calculated one from the Alexandria database"}, "values": {"sites": {"Cr": {"Vzz_1e21_V_per_m2": -1.05, "asymmetry": 0.0, "isotope": "53Cr", "quadrupole_coupling_size_MHz": 3.8, "highest_NQR_line_MHz": 1.9}, "Ru": {"Vzz_1e21_V_per_m2": 1.75, "asymmetry": 0.0, "isotope": "101Ru", "quadrupole_coupling_size_MHz": 19.5, "highest_NQR_line_MHz": 5.85}, "Ir1": {"Vzz_1e21_V_per_m2": -3.28, "asymmetry": 0.11, "Vzz_axis": "along c", "isotope": "191Ir", "quadrupole_coupling_size_MHz": 64.6, "highest_NQR_line_MHz": 32.4}, "Ir2": {"Vzz_1e21_V_per_m2": -2.04, "asymmetry": 0.07, "Vzz_axis": "at right angles to c", "isotope": "191Ir", "quadrupole_coupling_size_MHz": 40.3, "highest_NQR_line_MHz": 20.2}}}, "ground_state": {"method": "r²SCAN", "program": "dft", "energy_above_hull_meV_per_atom": 19, "magnetic_order": "antiferromagnetic"}, "notes_on_the_results": {"notes": ["At Ir1, a coarser mesh of k-points changes the gradient by 5%.", "At Ir2, a coarser mesh of k-points changes the gradient by 14%.", "By Löwdin's projections in the DFT code, Ir1's d orbitals hold 7.86 electrons, and dxy + dx²−y² − (dxz + dyz)/2 − dz² is +0.03, with z along the axis of Vzz; Ir2's d orbitals hold 7.86 electrons, and dxy + dx²−y² − (dxz + dyz)/2 − dz² is +0.04, with z along the axis of Vzz. These counts move charge from anions to cations, so they compare only between sites with like neighbours, and to about 0.03 electron. A positive imbalance makes Vzz more positive, but uneven p orbitals, which aren't counted, often outweigh it.", "The gradient at Ir1 and Ir2 is less sure than the known error says.", "At Cr and Ru, a coarser mesh of k-points may change the gradient by up to a quarter, or by 0.04 × 10²¹ V/m² where it is small."]}, "run_times": {"this_property": ["r²SCAN single point with electric field gradients (16 atoms, 864 k-points, spin-polarised): 55 s on 16 vCPUs (Intel Xeon).", "r²SCAN single point with electric field gradients on a coarser k-mesh as a check (16 atoms, 392 k-points, spin-polarised): 3.3 min on 4 vCPUs (Intel Xeon).", "r²SCAN single point (16 atoms, 392 k-points, spin-polarised): 33 s on 16 vCPUs (AMD EPYC).", "Together these used 37 vCPU-minutes."]}}